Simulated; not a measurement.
{"formula": "CsMgNpTe3", "space_group": "Cmcm", "property": "band gap", "method": {"name": "HSE06, without phonons or spin–orbit coupling", "program": "dft", "known_error": "We have no test on such magnets, and in our tests on four magnetic dioxides of actinides HSE06 missed the measured gap by 0.3 eV on average."}, "notes": ["The least direct gap is taken within one spin.", "Spin–orbit coupling, which is left out, splits the 5f bands of neptunium, and may change this gap markedly.", "Coordinates of k are in the reciprocal axes of the conventional cell.", "The remaining notes are on the crystal's structure and ground state.", "A partly filled 5f shell has several states in r²SCAN, and a calculation can end in one that is up to 0.1 eV per atom above the lowest, with another gap and another ranking of the magnetic orders.", "The ground state's moments on neptunium are the spins alone, without the orbital moments that spin–orbit coupling brings. The real moments on neptunium, and their order, may be quite different, or they may vanish.", "r²SCAN+rVV10 can choose the wrong magnetic order, or give one to a crystal that really has none."], "caution": "Some of these results are doubtful; see the notes after them.", "values": {"band_gap_eV": 1.77, "gap_type": "indirect", "valence_top_at": "Γ", "conduction_bottom_at": "zone-boundary point k = (0, 1, 0)", "least_direct_gap_eV": 1.88, "least_direct_gap_at": "zone-boundary point k = (0, 1, 0)", "band_gap_with_spin_orbit_eV": null}, "structure": {"cell": {"a": 4.613, "b": 16.616, "c": 12.078}, "sites": [["Cs", "4c", 0, 0.256, 0.25], ["Mg", "4c", 0, 0.5394, 0.25], ["Np", "4a", 0, 0, 0], ["Te", "4c", 0, 0.9394, 0.25], ["Te", "8f", 0, 0.3744, 0.5548]], "relaxed_in": "r²SCAN+rVV10", "starting_structure": "a calculated one from the Open Quantum Materials Database"}, "ground_state": {"method": "r²SCAN+rVV10", "program": "dft", "energy_above_hull_meV_per_atom": null, "band_gap_eV": 1.07, "band_gap_with_spin_orbit_eV": 0.86, "magnetic_order": "ferromagnetic", "kind_of_order_is_decided_in_this_method": false}, "notes_on_the_results": {"notes": ["Both edges belong to the majority spin.", "HSE06's state is the lower of two that were found with the d or f orbitals filled differently, by 15 meV per atom.", "HSE06 with spin–orbit coupling isn't set up here for magnets. The change that the coupling makes in r²SCAN+rVV10 would leave a gap of 1.56 eV, but what it does to this partly filled shell there needn't hold in HSE06.", "The remaining notes are on the crystal's structure and ground state.", "The magnetic order is undecided, since the lowest states are too close to rank with confidence.", "The gap depends on the order: in r²SCAN+rVV10 and on the same k-points, another state, with opposed spins and no net moment, has a gap that is 0.06 eV wider.", "A run with spin–orbit coupling can settle in several states, so it was started both afresh and from the saved density of a run without the coupling. The start from the density gives the values with the coupling, since it ended 178 meV per Np atom below the fresh start, which had a gap of 0.41 eV. These starts can't rule out a still lower state. Each run that read the density was on the DFT code, and its time includes a repeat of the run that saved it."]}, "run_times": {"this_property": ["HSE06 single point with band energies, 2 runs (12 atoms, 20 k-points, bands at 6 k-points, spin-polarised): 12 to 14 min each on 16 vCPUs (Intel Xeon).", "PBEsol+U single point, 2 runs (12 atoms, 10 k-points, spin-polarised): 10 s to 2.4 min each on 4 vCPUs (AMD EPYC).", "PBEsol+U search for the lowest filling of the orbitals (12 atoms, 10 k-points, spin-polarised, light settings): 4.0 min on 4 vCPUs (Intel Xeon).", "Together these used 7.2 vCPU-hours."]}}